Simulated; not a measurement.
{"formula": "Ge", "space_group": "Fd-3m", "property": "point defect", "of": {"defect": "interstitial K"}, "method": {"name": "HSE06 supercell at one k-point, with the atoms relaxed from where r²SCAN left them after a search in PBEsol, and corrected for its size, with r²SCAN's changes of energy in a larger supercell of 128 atoms", "program": "VASP 6.6.1, with our DFT code for the band gap and the permittivities, and pydefect 0.10.1 for the correction", "known_error": "This sort of defect wasn't checked systematically, but donors' levels deeper than 0.1 eV were 0.3 eV from measured ones on average, and anion vacancies' 0.5 eV; those tests had no larger supercell and no relaxation in the hybrid. This method failed a later check on impurities in Ge, which was that check's only host with a gap under 1 eV. It missed 9 of 19 measured levels, and we allowed at most a fifth. With each missed one put at a band edge, it was off by 31% of the gap on average, and a guess of mid-gap by 24%. That leaves out 11 more, which it hadn't settled or hadn't been run for."}, "notes": ["A shallow level's depth isn't the hybrid's own, since the model takes its mass and permittivity from the study in r²SCAN."], "caution": "Some of these results are doubtful; see the notes after them.", "values": {"host_band_gap_eV": 0.77, "stable_charges": [1, 0], "transition_levels": [{"charges": "+1/0", "above_valence_band_eV": 0.77, "below_conduction_band_eV": 0.0, "kind": "shallow donor"}]}, "structure": {"origin_choice": 2, "cell": {"a": 5.673}, "sites": [["Ge", "8a", 0.125, 0.125, 0.125]], "relaxed_in": "r²SCAN", "starting_structure": "a measured one from the Crystallography Open Database"}, "ground_state": {"method": "r²SCAN", "program": "our DFT code", "energy_above_hull_meV_per_atom": 0, "magnetic_order": "none"}, "notes_on_the_results": {"notes": ["Charges from +1 to −1 were calculated, in a supercell of 54 atoms whose images lie 12.0 Å apart. There, at one mean-value k-point, away from Γ, VASP relaxed five defect structures with PBEsol, and then, with r²SCAN, the best at each charge that the defect held. A relaxation stops, often at its first step in the second functional, once it is predicted to gain under 4 meV more in the first or 8 meV in the second, and that gain is counted. One that runs out of steps may have up to 50 meV left. The size correction (after Kumagai and Oba) uses a static permittivity of 17.5. Across a direct gap of only 0.37 eV that permittivity may be too large, and so the correction too small.", "VASP then relaxed the perfect cell and two of the defect's structures in HSE06, on the same lattice. The perfect cell's atoms hardly moved. The valence-band top is the perfect cell's highest level, moved by r²SCAN's step from its k-point to the true top, and the gap of 0.8 eV is HSE06's by our DFT code.", "With r²SCAN, VASP also relaxed the states that are stable or nearly so in a larger supercell, of 128 atoms whose images lie 16.0 Å apart, and corrected them likewise. That changed their energies by −0.12 eV at +1. HSE06 wasn't run in that cell, and its energies at those charges are given the same changes.", "As the Fermi level rises through the gap, the defect's charge goes from +1 to 0. (+1/0) is shallow: no deeper state of its electron was found, and a hydrogen-like model with a calculated band mass of 0.048 free-electron masses binds it by under 0.01 eV. No negative state was found to be stable in the gap.", "Counting from the valence-band top, the study from r²SCAN's energies, in the same gap, has (+1/0) shallow, under 0.01 eV from the conduction-band bottom by a hydrogen-like model.", "At a charge of +1, it has 10 Ge at 2.67 to 2.94 Å.", "In HSE06 some of the charge is in a band at a charge of 0, so that state is left out.", "The defect's own relaxation in HSE06 gained 0.00 eV at +1.", "These further numbers aren't settled. A state at a charge of 0 isn't counted, since some of the charge is in a band. If it is counted, then by HSE06's own states, at +1 and 0, (+1/0) lies 0.61 eV inside the conduction band. The energy of so spread an electron depends on the cell. At its one k-point, the perfect crystal's lowest empty level lies 0.78 eV above the conduction-band bottom, and the electron gains up to 0.11 eV by exchange with itself.", "Only its likeliest places were calculated, so a lower one may have been missed. With so narrow a gap in r²SCAN the bands are far from parabolic, so the band mass is rough, and so is a shallow level's depth. Only the nearest neighbours are listed, so longer bonds may be left out.", "The functionals r²SCAN, HSE06 and DD-RSH-CAM agree that this defect can turn positive (a donor level), and that it is stable at a charge of +1 and 0. A level counts here however deep it is, and needn't dope the crystal. The one level that can be compared is (+1/0): r²SCAN, HSE06 and DD-RSH-CAM make it shallow by the same hydrogen-like model, and differ by 1% of the gap. These results aren't independent: each hybrid starts from r²SCAN's structures and spins and tries no other charge, and r²SCAN takes HSE06's band edges.", "Across a series of dopants between the atoms in this crystal, r²SCAN, HSE06 and DD-RSH-CAM mostly agree on the trend of the levels that all three give as values. Among 8 dopants, 22 pairs of those levels have the same charges and lie at least 5% of the gap apart in some functional, and all three put 20 of these pairs in the same order. That leaves out any level that one of them doesn't settle, on which they may agree less. On whether a dopant can turn positive, negative, both or neither anywhere in the gap, they agree for 12 of the 14 whose stable charges all three give.", "The remaining notes are on the crystal's structure and ground state.", "In r²SCAN, a gap as narrow as this crystal's is often half the real one, or less."]}, "run_times": {"this_property": ["Our DFT code, r²SCAN single point (2 atoms, 6×6×6 k-mesh): 4 s on 4 vCPUs (Intel Xeon).", "Our DFT code, HSE06 single point with band energies (2 atoms, 7×7×7 k-mesh, bands at 3 k-points): 10 s on 16 vCPUs (AMD EPYC).", "Our DFT code, r²SCAN single point with band energies (2 atoms, 7×7×7 k-mesh, bands at 4 k-points): 5 s on 4 vCPUs (Intel Xeon).", "Our DFT code, r²SCAN DFPT Γ-point phonons, permittivity and Born charges with their ground state (2 atoms, 9×9×9 k-mesh, further k-points of its own for the field's response): 20 s on 4 vCPUs (Intel Xeon).", "pydefect, finite-size charge corrections, 7 runs: 2 to 3 s each on 4 vCPUs, summing to 15 s.", "Its runs, timed or not, include those on the perfect crystal, and the semilocal search for the defect's structures."]}}